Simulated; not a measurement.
{"formula": "SrSn2As2", "space_group": "R-3m", "property": "surface energy and work function", "of": {"face": "(0 0 0 1)", "termination": "Sn, with As at 1.36 Å beneath it as cut"}, "method": {"name": "r²SCAN+rVV10 on a slab", "program": "dft", "known_error": "In our r²SCAN tests, work functions were 0.2 eV too low on average and up to 0.7 (37 faces of 16 crystals), and five elements' mean surface energies within 21% of measurement; compounds' are untested."}, "notes": ["The surface stress is rough: in our test on one face of a metal, it went from 0.8 to 1.9 N/m with the mesh and the thickness.", "The cut breaks 19.4 Sn–Sn (3.32 Å) bonds per nm², for the two new faces together.", "The slab is bare and stoichiometric. A learned potential (PET-OMat) chose its cut and starting positions, from which r²SCAN+rVV10 relaxed it. A reconstruction may have been missed, and no other thickness was tried.", "The values leave out spin–orbit coupling."], "caution": "Some of these results are doubtful; see the notes after them.", "values": {"surface_energy_J_per_m2": 0.35, "work_function_eV": null, "tensile_surface_stress_averaged_over_directions_N_per_m": 1.1, "outer_atoms_move_out_from_slab_middle_A": {"Sn": 0.04}}, "structure": {"cell": {"a": 4.225, "c": 26.698}, "sites": [["Sr", "3a", 0, 0, 0], ["Sn", "6c", 0, 0, 0.2088], ["As", "6c", 0, 0, 0.4072]], "relaxed_in": "r²SCAN+rVV10", "starting_structure": "a measured one from the Crystallography Open Database", "slab": {"atoms": 10, "thickness_A": 17.8, "surface_cell": {"a": 4.22, "b": 4.22, "gamma": 120.0}}}, "ground_state": {"method": "r²SCAN+rVV10", "program": "dft", "energy_above_hull_meV_per_atom": 0, "magnetic_order": "none"}, "notes_on_the_results": {"notes": ["The crystal has next to no gap, but the slab has one of 0.33 eV, and its Fermi level is taken at the middle of that. So its levels are unreliable, and aren't given as values.", "The atoms of so soft a crystal can stay where the learned potential left them, with forces under the limit, so the outer atoms' moves are unsure.", "The remaining notes are on the crystal's structure and ground state.", "The ground state's bands, in r²SCAN+rVV10, touch or overlap only slightly, and that functional can close a real gap."]}, "run_times": {"this_property": ["The learned potential PET-OMat, first guess at the structure, which DFT may not use (5 atoms): 11 s on 4 vCPUs (AMD EPYC).", "The learned potential PET-OMat, screening and relaxations of candidate slabs, 3 runs (at most 112 atoms): from 25 s (1 face) to 76 s (14 faces) on 16 vCPUs (Intel Xeon), summing to 2.1 min.", "r²SCAN+rVV10 relaxation in a fixed cell, 3 runs (cell with vacuum): from 12 s (10 atoms, 81 k-points, 4 steps) to 60 s (25 atoms, 36 k-points, 5 steps) on 16 vCPUs (AMD EPYC), summing to 2.1 min.", "r²SCAN+rVV10 single point, 4 runs: from 23 s (10 atoms, 169 k-points, cell with vacuum) to 67 s (5 atoms, 1,482 k-points) on 4 vCPUs (AMD EPYC), summing to 3.1 min.", "r²SCAN+rVV10 single point, 2 runs (25 atoms, cell with vacuum): 51 s (78 k-points) and 70 s (65 k-points) on 16 vCPUs (AMD EPYC).", "r²SCAN+rVV10 single point with band energies, 3 runs (cell with vacuum): from 18 s (10 atoms, 169 k-points, bands at 16 k-points) to 64 s (25 atoms, 65 k-points, bands at 24 k-points) on 16 vCPUs (AMD EPYC), summing to 2.3 min.", "Together these used 2.5 vCPU-hours.", "These runs were for 3 cuts of its faces together."]}}